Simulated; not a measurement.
{"series": "H2O* + F* → HF* + OH* on Ir(111)", "what_changes": "the layer that covers the face", "about": "These values are gathered from the members' own records, and the series may have further members that aren't given here. A pair of members is compared in the methods that have both. The methods disagree on it if two put it in opposite orders, each by more than any stated margin, and it's otherwise too close to tell if one is within that margin. Signs are counted likewise. A percentage is null where the mean size is within the margin. Agreement between methods doesn't show that they're right.", "quantities": [{"quantity": "the top above the reactants, in eV", "methods_and_checks": ["Plane-wave PAW DFT. rev-vdW-DF2 made the structures and vibrations, from starts that learned potentials proposed, and r²SCAN+rVV10, optB88-vdW and RPBE are single points on those structures. optB88-vdW is close kin to rev-vdW-DF2, so their agreement shows little. RPBE has no dispersion, so it binds large fragments too weakly, to the slab and to each other. A star marks what is adsorbed. Energies are electronic, with no zero-point energy unless they say so. PET-MAD ran with D3 dispersion. A covered cell keeps its whole layer, and no barrier to getting through that is counted. Against 15 barriers of small molecules on Ru, Rh, Ir and NiAl, derived from measurements (three are those of functionals that match molecular beams, one of them RPBE), the mean absolute error was 0.41 eV (46% of the mean size) in rev-vdW-DF2, 0.50 (55%) in r²SCAN+rVV10, 0.35 (39%) in optB88-vdW and 0.16 (18%) in RPBE. On average rev-vdW-DF2 put the 7 from the gas 0.56 eV (77%) too low, the 5 splittings on the surface 0.29 eV (31%) too low and the 3 recombinations 0.28 eV (22%) too high. In rev-vdW-DF2, 29 differences between them of over 0.2 eV (0.87 on average) were 58% off, and 86% had the right sign. So rev-vdW-DF2 missed our pass mark (0.2 eV and 25%, with differences under 50% off and 85% right in sign). RPBE met it. Trends between faces are barely tested. No measured case had a halogen, a precursor or a large ligand, or was on Mo or a silicide. That check is of clean faces. Among spectators only two values were checked, water's binding among O on Ru and CO's barrier to burning among O on Rh (with 0.44 of a layer, against the measured 0.5), and the mean absolute error was 0.18 eV (20% of the mean size) in rev-vdW-DF2, 0.33 (37%) in r²SCAN+rVV10, 0.18 (21%) in optB88-vdW and 0.27 (30%) in RPBE. These are too few for a pass."], "members": [{"member": "none", "rev-vdW-DF2": 0.3, "r²SCAN+rVV10": 0.39, "optB88-vdW": 0.31, "RPBE": 0.22}, {"member": "F*, 14 in the cell, or 13.6 a nm²", "note": "Its own record lists doubts.", "rev-vdW-DF2": 0.62, "r²SCAN+rVV10": 0.66, "optB88-vdW": 0.62, "RPBE": 0.64}], "agreement": {"margin": 0.05, "all methods but RPBE": {"on_each_member's_sign": {"agree": 2, "disagree": 0}, "on_each_pair's_order": {"agree": 1, "disagree": 0}}, "all methods": {"on_each_member's_sign": {"agree": 2, "disagree": 0}, "on_each_pair's_order": {"agree": 1, "disagree": 0}}, "r²SCAN+rVV10 against rev-vdW-DF2": {"on_each_member's_sign": {"agree": 2, "disagree": 0}, "on_each_pair's_order": {"agree": 1, "disagree": 0}, "mean_difference": 0.065, "mean_absolute_difference_as_percent_of_the_mean_size": 14.1, "mean_absolute_difference_in_changes_between_members_as_percent_of_their_mean_size": 15.6}, "optB88-vdW against rev-vdW-DF2": {"on_each_member's_sign": {"agree": 2, "disagree": 0}, "on_each_pair's_order": {"agree": 1, "disagree": 0}, "mean_difference": 0.005, "mean_absolute_difference_as_percent_of_the_mean_size": 1.1, "mean_absolute_difference_in_changes_between_members_as_percent_of_their_mean_size": 3.1}, "RPBE against rev-vdW-DF2": {"on_each_member's_sign": {"agree": 2, "disagree": 0}, "on_each_pair's_order": {"agree": 1, "disagree": 0}, "mean_difference": -0.03, "mean_absolute_difference_as_percent_of_the_mean_size": 10.9, "mean_absolute_difference_in_changes_between_members_as_percent_of_their_mean_size": 31.2}}}]}